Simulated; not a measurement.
{"formula": "C28H40N4O4", "space_group": "P-1", "property": "relaxed structure and formation energy", "method": {"name": "r²SCAN+rVV10", "program": "dft", "known_error": "On molecular and organic crystals with hydrogen in our tests, none with a Hubbard U, it put 14 formation energies 0.1 eV per atom below their measured enthalpies, and made volumes 5% too small, on average. Its competing phases and elements may have used any of our builds. Put on one zero, their energies agreed within 0.13 meV per atom in nine of ten, but about one magnetic run in fifty ended in another state."}, "notes": ["The hull is built from a list of measured and predicted phases of these elements, in the same method. Most of those were relaxed by a learned potential and then loosely by DFT, which in a few left the potential's cell as it was.", "The formation energy leaves out zero-point energy, which matters with so much hydrogen, and in our tests those of compounds rich in N–H bonds lay 0.06 to 0.19 eV per atom below their measured enthalpies.", "The cohesive energy is relative to free atoms, and not to free molecules.", "An organic compound can lie far above the hull and still keep, since its bonds change only over high barriers.", "The groups are judged by their atoms' distances, and leave out bonds to metals.", "A label such as C1 counts that element's sites, in the structure's order.", "The formation energy is relative to graphite, H₂ molecules, O₂ molecules and N₂ molecules.", "Our list of phases has no other structure of this formula, so none was compared.", "In a crystal of molecules, the gap in r²SCAN+rVV10 was typically 35 to 45% narrower than by G₀W₀ in our tests."], "caution": "Some of these results are doubtful; see the notes after them.", "structure": {"cell": {"a": 6.033, "b": 8.045, "c": 13.99, "alpha": 100.59, "beta": 96.59, "gamma": 103.2}, "sites": [["C", "2i", 0.0127, 0.4275, 0.317], ["C", "2i", 0.0853, 0.3768, 0.2286], ["C", "2i", 0.0944, 0.1004, 0.6704], ["C", "2i", 0.1338, 0.4099, 0.4047], ["C", "2i", 0.1871, 0.0899, 0.7747], ["C", "2i", 0.2625, 0.0665, 0.6001], ["C", "2i", 0.2763, 0.306, 0.2251], ["C", "2i", 0.2575, 0.7011, 0.0409], ["C", "2i", 0.325, 0.3394, 0.4019], ["C", "2i", 0.3505, 0.2454, 0.1281], ["C", "2i", 0.3953, 0.2882, 0.3127], ["C", "2i", 0.4067, 0.8157, 0.2576], ["C", "2i", 0.4246, 0.2157, 0.8125], ["C", "2i", 0.499, 0.1939, 0.6381], ["H", "2i", -0.0065, 0.3893, 0.1602], ["H", "2i", 0.0735, 0.9937, 0.3547], ["H", "2i", 0.066, 0.2302, 0.6702], ["H", "2i", 0.1372, 0.5203, 0.6801], ["H", "2i", 0.0674, 0.1166, 0.8253], ["H", "2i", 0.1271, 0.7466, 0.0781], ["H", "2i", 0.1961, 0.0791, 0.5265], ["H", "2i", 0.203, 0.957, 0.7749], ["H", "2i", 0.2335, 0.718, 0.9655], ["H", "2i", 0.2467, 0.5646, 0.043], ["H", "2i", 0.2773, 0.9313, 0.5933], ["H", "2i", 0.2407, 0.7197, 0.2321], ["H", "2i", 0.417, 0.3279, 0.4706], ["H", "2i", 0.395, 0.2191, 0.9617], ["H", "2i", 0.3775, 0.8308, 0.4109], ["H", "2i", 0.3776, 0.9452, 0.2572], ["H", "2i", 0.4129, 0.3519, 0.8225], ["H", "2i", 0.4836, 0.3273, 0.6385], ["H", "2i", 0.4933, 0.9408, 0.0944], ["H", "2i", 0.5436, 0.234, 0.3094], ["O", "2i", 0.2618, 0.2885, 0.0533], ["O", "2i", 0.4979, 0.1569, 0.129], ["N", "2i", 0.0777, 0.4593, 0.4989], ["N", "2i", 0.4913, 0.8094, 0.0878]], "relaxed_in": "r²SCAN+rVV10", "before_relaxation": {"source": "a measured one from the Crystallography Open Database", "space_group": "P-1", "cell": {"a": 6.448, "b": 8.177, "c": 13.989, "alpha": 101.84, "beta": 95.14, "gamma": 103.56}, "sites": [["C", "2i", 0.0091, 0.4183, 0.3128], ["C", "2i", 0.0804, 0.3642, 0.2223], ["C", "2i", 0.114, 0.1037, 0.6787], ["C", "2i", 0.1232, 0.4133, 0.3996], ["C", "2i", 0.207, 0.0953, 0.7802], ["C", "2i", 0.2606, 0.0656, 0.6045], ["C", "2i", 0.2622, 0.3031, 0.2215], ["C", "2i", 0.2677, 0.7035, 0.0441], ["C", "2i", 0.3013, 0.3528, 0.3985], ["C", "2i", 0.3424, 0.2402, 0.1264], ["C", "2i", 0.3702, 0.2987, 0.3109], ["C", "2i", 0.4215, 0.822, 0.2628], ["C", "2i", 0.432, 0.2131, 0.8131], ["C", "2i", 0.4832, 0.1854, 0.6358], ["H", "2i", 0.004, 0.372, 0.165], ["H", "2i", 0.036, 0.972, 0.342], ["H", "2i", 0.099, 0.212, 0.675], ["H", "2i", 0.1, 0.552, 0.701], ["H", "2i", 0.118, 0.125, 0.827], ["H", "2i", 0.1618, 0.7402, 0.0812], ["H", "2i", 0.211, 0.074, 0.543], ["H", "2i", 0.212, 0.968, 0.78], ["H", "2i", 0.2395, 0.7143, 0.9775], ["H", "2i", 0.2608, 0.5849, 0.0441], ["H", "2i", 0.267, 0.94, 0.6], ["H", "2i", 0.281, 0.741, 0.242], ["H", "2i", 0.383, 0.349, 0.469], ["H", "2i", 0.413, 0.214, 0.96], ["H", "2i", 0.414, 0.836, 0.404], ["H", "2i", 0.417, 0.939, 0.261], ["H", "2i", 0.436, 0.336, 0.825], ["H", "2i", 0.46, 0.311, 0.638], ["H", "2i", 0.481, 0.928, 0.096], ["H", "2i", 0.488, 0.264, 0.31], ["O", "2i", 0.2695, 0.2804, 0.0512], ["O", "2i", 0.4816, 0.1569, 0.1295], ["N", "2i", 0.0727, 0.4747, 0.507], ["N", "2i", 0.4855, 0.8133, 0.0898]]}}, "values": {"formation_energy_eV_per_atom": -0.201, "energy_above_hull_meV_per_atom": 132, "cohesive_energy_eV_per_atom": 4.67, "band_gap_eV": 2.03, "gap_is_direct": true, "least_direct_gap_eV": 2.03, "density_g_per_cm3": 1.29, "volume_Å3_per_atom": 8.43, "magnetic_order": "none", "covalent_groups_of_non_metals_per_formula_unit": {"C14H8N2O4": 1, "C7H16N": 2}, "dimensions_of_bonding": 0, "is_polar": false, "nearest_neighbours_Å": {"H–N": 1.04, "C–H": 1.08, "C–O": 1.26, "N–N": 1.26, "C–C": 1.38}, "neighbours": {"C1, C2, C9 and C11": "1 H at 1.08 Å and 2 C at 1.38 to 1.40 Å (C–C–C 120 to 121°)", "C3, C5, C6, C12 and C14": "2 H at 1.09 to 1.10 Å (107 to 108° apart) and 2 C at 1.52 to 1.53 Å (C–C–C 110 to 112°)", "C4": "2 C at 1.40 Å and 1 N at 1.41 Å", "C7": "3 C (2 at 1.40 and 1 at 1.51 Å)", "C8": "3 H at 1.09 Å and 1 N at 1.48 Å", "C10": "2 O at 1.26 Å (125° apart) and 1 C at 1.51 Å", "C13": "1 H at 1.10 Å, 1 N at 1.49 Å and 2 C at 1.52 Å", "H1, H2, H3, H4, H5, H6, H7, H8, H9, H10, H11, H12, H13, H15, H16, H17, H18 and H20": "1 C at 1.08 to 1.10 Å", "H14 and H19": "1 N at 1.04 to 1.06 Å, facing 1 O at 1.67 to 1.71 Å (N–H···O 169°)", "O1 and O2": "1 C at 1.26 Å", "N1": "1 N at 1.26 Å and 1 C at 1.41 Å (N–N–C 115°)", "N2": "2 H at 1.04 and 1.06 Å (107° apart) and 2 C at 1.48 and 1.49 Å (C–N–C 116°)"}, "lowest_mixture_of_other_formulas": [{"formula": "NH3·H2O", "space_group": "Pbca", "share_of_atoms": 0.368, "formation_energy_eV_per_atom": -0.675}, {"formula": "CH4", "space_group": "I-43m", "share_of_atoms": 0.329, "formation_energy_eV_per_atom": -0.258, "structure_is_from": "the Materials Project"}, {"formula": "C", "share_of_atoms": 0.303}], "energy_above_that_mixture_meV_per_atom": 132}, "measured": ["The calculation began from the structure of COD 4507014 (Sahoo and Dastidar, Crystal Growth & Design, 2012, doi:10.1021/cg301245c)."], "notes_on_the_results": {"notes": ["DFT reaches this structure both by itself and after a learned potential has taken the relaxation's first steps. No distortion of lower symmetry was looked for, except any that an order of spins or orbitals brings, so the crystal may be unstable against one.", "Its volume ends 8% smaller and its cell's a ends 6% shorter than in the measured structure from which it began. The calculation leaves out thermal and zero-point expansion.", "The strongest bonds, judged by their lengths, form separate C₁₄H₈O₄N₂ and C₇H₁₆N groups, and the shortest contact between those is H–O at 1.67 Å. Between atoms other than H it is O–N at 2.72 Å.", "No moments survive from a start with parallel spins.", "The band gap is direct, at the zone-boundary point k = (0.5, −0.5, 0.5). The valence bands are as high at the zone-boundary point k = (0.5, 0, 0), to within 0.01 eV. Here k is in the reciprocal axes of the conventional cell."]}, "run_times": {"relaxation_and_ground_state": ["The learned potential PET-MAD, first guess at the structure, which DFT may not use (76 atoms): 83 s on 4 vCPUs (AMD EPYC).", "r²SCAN+rVV10 single point, 2 runs (76 atoms, 18 k-points, spin-polarised): 17 to 20 s each on 16 vCPUs (Intel Xeon).", "r²SCAN+rVV10 relaxation, 5 runs (76 atoms): from 8 s (12 k-points, 2 steps) to 51 s (18 k-points, 14 steps) on 16 vCPUs, summing to 2.1 min.", "r²SCAN+rVV10 single point with band energies, 2 runs (76 atoms, 16 k-points): 22 s (bands at 59 k-points) and 33 s (bands at 111 k-points) on 16 vCPUs (Intel Xeon).", "Together these used 64 vCPU-minutes."]}}